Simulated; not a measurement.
{"formula": "Y2Co3Al14", "space_group": "P6_3/mmc", "property": "plasma frequency and Fermi velocity", "method": {"name": "r²SCAN", "program": "The DFT code and BoltzTraP2 26.3.1", "known_error": "In our tests on 28 metals, its plasma frequencies missed the measured ones by 13% in the median and were mostly too high, most of all in the magnets Fe and FeSn, at 1.7 and 2.6 times the measured."}, "notes": ["BoltzTraP2 interpolated the bands from 528 irreducible k-points. The sums over the Fermi surface are at 300 K, without spin–orbit coupling. The plasma frequency is Drude's, unscreened. All electrons are taken to have one mean free path λ, which isn't calculated. Correlations that make electrons heavier are left out."], "structure": {"cell": {"a": 8.847, "c": 8.708}, "sites": [["Y", "2b", 0, 0, 0.25], ["Y", "2c", "1/3", "2/3", 0.25], ["Co", "6g", 0.5, 0, 0], ["Al", "4f", "1/3", "2/3", 0.5967], ["Al", "12j", 0.3736, 0.0347, 0.25], ["Al", "12k", 0.1716, 0.3432, 0.0214]], "relaxed_in": "r²SCAN", "starting_structure": "a calculated one from the Alexandria database"}, "values": {"plasma_frequency_eV": 2.35, "rms_fermi_velocity_1e5_m_per_s": 3.11, "resistivity_times_mean_free_path_1e-16_ohm_m2": 33.3, "lowest_plasma_frequency_eV": 1.74, "highest_plasma_frequency_eV": 3.24, "resistivity_times_mean_free_path_along_best_axis_1e-16_ohm_m2": 21.0, "resistivity_times_mean_free_path_along_worst_axis_1e-16_ohm_m2": 47.1}, "ground_state": {"method": "r²SCAN", "program": "dft", "energy_above_hull_meV_per_atom": 0, "magnetic_order": "none"}, "notes_on_the_results": {"notes": ["The plasma frequency is 1.74 eV in the ab plane and 3.24 along c, with a root mean square of 2.35. On their own k-mesh, these sums have 0.34 states per eV and atom at the Fermi level.", "The resistivity times λ is 47.1 × 10⁻¹⁶ Ω m² in the ab plane and 21.0 along c, with a harmonic mean of 33.3."]}, "run_times": {"this_property": ["r²SCAN single point with band energies, 9 runs (38 atoms, 5×5×5 k-mesh): from 17 s (bands at 24 k-points) to 76 s (bands at 528 k-points) on 16 vCPUs (AMD EPYC), summing to 7.3 min.", "BoltzTraP2, band interpolation and Boltzmann transport, 5 runs (38 atoms, 12 bands): from 3 s (50 irreducible k-points) to 6 s (528 irreducible k-points) on 4 vCPUs (AMD EPYC), summing to 20 s.", "Together these used 2.0 vCPU-hours."]}}